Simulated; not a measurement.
{"formula": "BaCuPuSe4", "space_group": "P2_1/m", "property": "magnetic ground state among collinear orders", "method": {"name": "r²SCAN+rVV10", "program": "dft", "known_error": "On compounds of Ce, Yb and the actinides in our tests, it told rightly whether a magnet has a net moment or is an antiferromagnet in 29 of 41, and gave moments to 30 of 43 that have no magnetic order."}, "notes": ["The moments are spins alone, and a site's is that within a sphere whose radius is about 0.4 of its atom's shortest bond.", "A label such as Se1 counts that element's sites, in the structure's order.", "The values with spin–orbit coupling rest on a further run, with no atom moved and the spins started along c. All the others leave it out. A small change in an actinide's spin doesn't show that the coupling matters little.", "The polarisation is averaged over about 0.1 eV.", "A partly filled 5f shell has several states in r²SCAN, and a calculation can end in one that is up to 0.1 eV per atom above the lowest, with another gap and another ranking of the magnetic orders.", "The moments on plutonium are the spins alone, without the orbital moment, which opposes the spin and is usually as large or larger. The real moments on plutonium, and their order, may be quite different, or they may vanish. With five 5f electrons plutonium's real moment is about 1 μB at most, and with six it is zero, so a larger spin here doesn't mean a larger real moment.", "r²SCAN puts the filled 5f levels of plutonium too high and the empty ones too low, which can close a gap, and then makes its magnetic order and spin polarisation unreliable.", "r²SCAN+rVV10 can give a metal moments that are too large, or that the real one lacks, and can choose the wrong order."], "caution": "Some of these results are doubtful; see the notes after them.", "values": {"magnetic_order": "ferromagnetic", "kind_of_order_is_decided_in_this_method": false, "net_moment_μB_per_formula_unit": 4.36, "magnetisation_T": 0.29, "site_moments_μB": {"Cu": -0.09, "Pu": 4.53, "Se1": -0.09, "Se2": -0.06, "Se3": -0.05}, "spin_polarisation_at_fermi_level_percent": 75, "with_spin_orbit": {"sizes_of_spin_moments_μB": {"Pu": 4.26}, "net_spin_moment_μB_per_formula_unit": 4.07}, "without_it_on_the_same_k_points": {"sizes_of_spin_moments_μB": {"Pu": 4.5}, "net_spin_moment_μB_per_formula_unit": 4.2}, "list_of_orders_from_another_structure_or_filling": [{"order": "spins opposed in half of the Pu–Pu pairs at 4.70 Å, half at 4.72 Å, all at 5.84 Å, none at 7.08 Å and half at 8.09 Å", "energy_meV_per_magnetic_atom": -33}, {"order": "spins opposed in half of the Pu–Pu pairs at 4.70 Å, half at 4.72 Å, all at 5.84 Å, all at 7.08 Å and half at 8.09 Å", "energy_meV_per_magnetic_atom": -26}, {"order": "spins opposed in none of the Pu–Pu pairs at 4.70 Å, none at 4.72 Å, none at 5.84 Å, none at 7.08 Å and all at 8.09 Å", "energy_meV_per_magnetic_atom": -22}, {"order": "spins opposed in none of the Pu–Pu pairs at 4.70 Å, all at 4.72 Å, none at 5.84 Å, all at 7.08 Å and none at 8.09 Å", "energy_meV_per_magnetic_atom": -19.9}, {"order": "parallel spins", "energy_meV_per_magnetic_atom": 0}]}, "structure": {"cell": {"a": 7.075, "b": 5.84, "c": 8.982, "beta": 107.71}, "sites": [["Ba", "2e", 0.245, 0.25, 0.4381], ["Cu", "2e", 0.7553, 0.25, 0.8177], ["Pu", "2e", 0.2279, 0.25, 0.9386], ["Se", "2e", 0.9199, 0.25, 0.0894], ["Se", "2e", 0.9376, 0.25, 0.6373], ["Se", "4f", 0.4836, 0.5117, 0.7795]], "relaxed_in": "r²SCAN+rVV10", "starting_structure": "a calculated one from the Alexandria database"}, "ground_state": {"method": "r²SCAN+rVV10", "program": "dft", "energy_above_hull_meV_per_atom": 24}, "notes_on_the_results": {"notes": ["By their coarse meshes of k-points, the list's energies can be several meV off.", "The magnetic order is undecided, since an order that lay near or below parallel spins in rougher runs has no final run on this structure. The values are for the lowest that has one. The pairs that Se bridges at over 140° are Pu–Se–Pu at 5.84 Å (142°).", "This is the lowest state found from ten collinear starts. The list's distances and energies, per Pu, are from rougher runs with fewer k-points, on the structure to which parallel spins first relaxed. With the two compared states relaxed and with the full k-points, the best other state lies 8.1 meV per Pu higher. The list leaves out further states, from −18.5 up.", "Parallel spins gain 40 meV per Pu by a distortion that changes the crystal's symmetry, to which an opposed order led. Much of that gain may come from another filling of the f orbitals, and not from the atoms' moves.", "A distortion to a lower symmetry strains the crystal by up to 0.5% and shifts atoms by up to 0.07 Å, which is averaged out in the structure that is given. Before that averaging, Pu has 8 Se at 2.86 to 3.13 Å.", "Another order, which lay 19.9 meV per Pu below parallel spins in the rougher runs, has no final run on this state's structure. So their lead may be smaller.", "The list is from before parallel spins gained 40 meV per Pu, so its differences hold much of that gain, and aren't couplings of the spins."]}}